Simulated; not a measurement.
{"formula": "Ba4Ta2O9", "space_group": "P6_3/m", "property": "relaxed structure and formation energy", "method": {"name": "r²SCAN", "program": "dft", "known_error": "On oxides and halides in our tests, it missed measured formation enthalpies by 0.07 eV per atom and volumes by 1% on average. Its competing phases and elements may have used one too. Put on one zero, their energies agreed within 0.13 meV per atom in nine of ten, but about one magnetic run in fifty ended in another state."}, "notes": ["A learned potential took the relaxation's first steps, and DFT finished it. No distortion of lower symmetry was looked for, except any that an order of spins or orbitals brings, so the crystal may be unstable against one.", "The values with spin–orbit coupling rest on a further run, with no atom moved. All the others leave it out.", "The hull is built from a list of measured and predicted phases of these elements, in the same method. Most of those were relaxed by a learned potential and then loosely by DFT, which in a few left the potential's cell as it was.", "In our tests the cohesive energies of 22 transition metals missed by 0.4 eV per atom on average, and a compound carries its elements' errors in proportion.", "A label such as Ba1 counts that element's sites, in the structure's order.", "The formation energy is relative to bcc Ba, bcc Ta and O₂ molecules.", "In a wide-gap oxide of Ti, V, Nb, Ta, Mo or W, the gap in r²SCAN is typically 0 to 15% below the measured edge of absorption, by our tests."], "values": {"formation_energy_eV_per_atom": -3.232, "energy_above_hull_meV_per_atom": 0, "cohesive_energy_eV_per_atom": 6.54, "band_gap_eV": 4.59, "gap_is_direct": true, "least_direct_gap_eV": 4.59, "density_g_per_cm3": 6.59, "volume_Å3_per_atom": 17.72, "magnetic_order": "none", "formation_energy_with_spin_orbit_eV_per_atom": -3.231, "band_gap_with_spin_orbit_eV": 4.58, "least_direct_gap_with_spin_orbit_eV": 4.58, "dimensions_of_bonding": 3, "is_polar": false, "nearest_neighbours_Å": {"Ta–O": 1.89, "Ba–O": 2.63}, "neighbours": {"Ba1": "12 O (3 at 2.76, 6 at 3.03 and 3 at 3.36 Å) [distorted BaO₁₂ anticuboctahedron]", "Ba2": "6 O at 2.63 Å [BaO₆ octahedron, angles 79 to 101°]", "Ba3": "6 O (3 at 2.66 and 3 at 2.79 Å) [3 more O at 3.50 Å]", "Ta": "6 O (3 at 1.89 and 3 at 2.15 Å) [TaO₆ octahedron, uneven bonds, angles 77 to 102°]", "O1": "2 Ta at 2.15 Å (88° apart) and 4 Ba (1 at 2.76, 2 at 2.79 and 1 at 3.36 Å)", "O2": "1 Ta at 1.89 Å and 3 Ba (1 at 2.63, 1 at 2.66 and 1 at 3.03 Å)"}, "shortest_distances_of_other_pairs_Å": {"Ta–Ta": 2.99, "Ba–Ta": 3.55, "Ba–Ba": 3.85}, "lowest_mixture_of_other_formulas": [{"formula": "Ba5Ta2O10", "space_group": "Cmc2_1", "share_of_atoms": 0.68, "formation_energy_eV_per_atom": -3.172, "structure_is_by_analogy": true}, {"formula": "Ba5Ta4O15", "space_group": "P-3m1", "share_of_atoms": 0.32, "formation_energy_eV_per_atom": -3.315, "structure_is_from": "the Materials Project"}], "energy_above_that_mixture_meV_per_atom": -15}, "measured": ["Measured: volume 17.83 Å³/atom (diffraction)."], "structure": {"cell": {"a": 6.095, "c": 16.527}, "sites": [["Ba", "2a", 0, 0, 0.25], ["Ba", "2b", 0, 0, 0], ["Ba", "4f", "1/3", "2/3", 0.1336], ["Ta", "4f", "1/3", "2/3", 0.6596], ["O", "6h", 0.4739, 0.046, 0.25], ["O", "12i", 0.1089, 0.3562, 0.6084]], "relaxed_in": "r²SCAN", "before_relaxation": {"source": "a calculated one from the Materials Project", "space_group": "P6_3/m", "cell": {"a": 6.124, "c": 16.617}, "sites": [["Ba", "2a", 0, 0, 0.25], ["Ba", "2b", 0, 0, 0], ["Ba", "4f", "1/3", "2/3", 0.1337], ["Ta", "4f", "1/3", "2/3", 0.6599], ["O", "6h", 0.4753, 0.0468, 0.25], ["O", "12i", 0.1106, 0.3567, 0.6087]]}}, "notes_on_the_results": {"notes": ["Through its 12 O, Ba1 shares faces with 8 Ba and 6 Ta, and corners with 6 Ba. Through its 6 O, Ba2 shares faces with 2 Ba, and corners with 6 Ba (Ba–O–Ba 103°) and 6 Ta. Through its 6 O, Ba3 shares faces with 4 Ba, edges with 3 Ta, and corners with 3 Ba (Ba–O–Ba 103°) and 3 Ta. Through its 6 O, Ta shares faces with 3 Ba and 1 Ta, edges with 3 Ba, and corners with 6 Ba.", "Another structure of this formula, one from the Materials Project in space group P2_1/c, is level with the crystal, and has nearly the same volume.", "The relaxed crystal is itself among the listed phases, one from the Materials Project, and the Materials Project or the COD lists a sample in its space group.", "No moments survive from a start with parallel spins.", "The band gap is direct, at M."]}, "run_times": {"relaxation_and_ground_state": ["r²SCAN single point, 2 runs (30 atoms): 8 s (108 k-points) and 13 s (32 k-points, spin-polarised) on 16 vCPUs (AMD EPYC).", "r²SCAN single point (30 atoms, 32 k-points): 11 s on 4 vCPUs (AMD EPYC).", "r²SCAN relaxation (30 atoms, 32 k-points, 5 steps): 13 s on 16 vCPUs (AMD EPYC).", "r²SCAN single point with band energies, 2 runs (30 atoms, 32 k-points): 8 s (bands at 23 k-points) and 15 s (bands at 50 k-points) on 16 vCPUs (AMD EPYC).", "r²SCAN+SOC single point with band energies (30 atoms, 32 k-points, bands at 7 k-points): 17 s on 16 vCPUs (AMD EPYC).", "Together these used 20 vCPU-minutes."]}}